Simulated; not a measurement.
{"formula": "CuAs3O8", "space_group": "C2/m", "property": "relaxed structure and formation energy", "method": {"name": "r²SCAN", "program": "dft", "known_error": "On oxides and halides in our tests, it missed measured formation enthalpies by 0.07 eV per atom and volumes by 1% on average. Its competing phases and elements may have used any of our builds. Put on one zero, their energies agreed within 0.13 meV per atom in nine of ten, but about one magnetic run in fifty ended in another state."}, "notes": ["The hull is built from a list of measured and predicted phases of these elements, in the same method. Most of those were relaxed by a learned potential and then loosely by DFT, which in a few left the potential's cell as it was.", "In our tests the cohesive energies of 22 transition metals missed by 0.4 eV per atom on average, and a compound carries its elements' errors in proportion.", "A label such as As1 counts that element's sites, in the structure's order.", "The formation energy is relative to fcc Cu, black As (not its usual form) and O₂ molecules.", "Our list of phases has no other structure of this formula, so none was compared.", "r²SCAN binds monovalent Cu in oxides too weakly against divalent Cu and the metal, by about 0.1 eV for each Cu atom in our test against measurement. So it makes Cu₂O unstable against CuO and Cu, though the real one is stable.", "r²SCAN puts Cu's and Ag's filled d levels too high, so such a compound's gap is typically 0.8 to 1.5 eV too narrow, and can close."], "caution": "Some of these results are doubtful; see the notes after them.", "structure": {"cell": {"a": 8.058, "b": 5.256, "c": 7.549, "beta": 98.7}, "sites": [["Cu", "2a", 0, 0, 0], ["As", "2c", 0, 0, 0.5], ["As", "4i", 0.3257, 0, 0.2958], ["O", "4i", 0.2212, 0, 0.4775], ["O", "4i", 0.2253, 0, 0.0906], ["O", "8j", 0.0401, 0.2421, 0.6785]], "relaxed_in": "r²SCAN", "before_relaxation": {"source": "a calculated one from the Open Quantum Materials Database", "space_group": "C2/m", "cell": {"a": 8.08, "b": 5.419, "c": 6.455, "beta": 93.51}, "sites": [["Cu", "2a", 0, 0, 0], ["As", "2c", 0, 0, 0.5], ["As", "4i", 0.3425, 0, 0.2643], ["O", "4i", 0.2289, 0, 0.4857], ["O", "4i", 0.2409, 0, 0.0332], ["O", "8j", 0.0216, 0.2426, 0.713]]}}, "values": {"formation_energy_eV_per_atom": -1.077, "energy_above_hull_meV_per_atom": 100, "cohesive_energy_eV_per_atom": 4.01, "band_gap_eV": 0.14, "gap_is_direct": false, "least_direct_gap_eV": 0.24, "density_g_per_cm3": 4.37, "volume_Å3_per_atom": 13.17, "magnetic_order": "none", "dimensions_of_bonding": 3, "is_polar": false, "nearest_neighbours_Å": {"As–O": 1.64, "Cu–O": 1.84}, "neighbours": {"Cu": "2 O at 1.84 Å (180° apart)", "As1": "6 O (2 at 1.82 and 4 at 1.85 Å) [AsO₆ octahedron]", "As2": "4 O (1 at 1.64, 1 at 1.71 and 2 at 1.73 Å) [AsO₄ tetrahedron, angles 103 to 122°]", "O1": "2 As at 1.71 and 1.82 Å (133° apart)", "O2": "1 As at 1.64 Å and 1 Cu at 1.84 Å (As–O–Cu 132°)", "O3": "2 As at 1.73 and 1.85 Å (131° apart)"}, "lowest_mixture_of_other_formulas": [{"formula": "CuAs2O6", "space_group": "C2/m", "share_of_atoms": 0.75, "formation_energy_eV_per_atom": -1.157, "structure_is_from": "Alexandria"}, {"formula": "AsO2", "space_group": "Pnma", "share_of_atoms": 0.25, "formation_energy_eV_per_atom": -1.238, "structure_is_from": "the Materials Project"}], "energy_above_that_mixture_meV_per_atom": 100}, "notes_on_the_results": {"notes": ["DFT reaches this structure both by itself and after a learned potential has taken the relaxation's first steps. No distortion of lower symmetry was looked for, except any that an order of spins or orbitals brings, so the crystal may be unstable against one.", "With a gap as narrow as this crystal's, r²SCAN can put the wrong valley lowest, as it does in Ge.", "The crystal's relaxation moved far from the starting structure.", "Through its 6 O, As1 shares corners with 6 As (As–O–As 131 to 133°). Through its 4 O, As2 shares corners with 3 As (As–O–As 131 to 133°). That count leaves out Cu.", "No moments survive from a start with parallel spins.", "The band gap is indirect, from a point near k = (0, 0.36, 0.5) to a point near k = (0.13, 0, −0.21). The least direct gap lies at a point near k = (0.18, 0, −0.24). Here k is in the reciprocal axes of the conventional cell."]}, "run_times": {"relaxation_and_ground_state": ["The learned potential PET-MAD, first guess at the structure, which DFT may not use (12 atoms): 15 s on 4 vCPUs (AMD EPYC).", "r²SCAN single point, 6 runs (12 atoms): from 9 s (75 k-points, spin-polarised, light settings) to 22 s (256 k-points) on 4 vCPUs, summing to 84 s.", "r²SCAN relaxation, 3 runs (12 atoms): from 16 s (288 k-points, 8 steps) to 26 s (120 k-points, spin-polarised, 13 steps) on 16 vCPUs (AMD EPYC), summing to 63 s.", "r²SCAN relaxation (12 atoms, 63 k-points, 2 steps): 10 s on 4 vCPUs (AMD EPYC).", "r²SCAN single point with band energies (12 atoms, 144 k-points, bands at 233 k-points): 10 s on 16 vCPUs (AMD EPYC).", "r²SCAN single point with band energies (12 atoms, 144 k-points, bands at 49 k-points): 15 s on 4 vCPUs (Intel Xeon).", "Together these used 28 vCPU-minutes."]}}